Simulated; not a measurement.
{"formula": "Mn2Ga2S5", "space_group": "P-3m1", "property": "dielectric response", "method": {"name": "r²SCAN+rVV10 finite displacements for the vibrations and the Born charges, by forces and Berry phases, and PBEsol+U (U = 3.9 eV on Mn) perturbation theory for the electronic permittivity, at 0 K, in its magnetic order and averaged over that order's domains", "program": "dft", "known_error": "In our tests on magnetic insulators, nearly all with a U, PBEsol's electronic permittivity on its own structures was typically 17% above the measured one (17 crystals, whose mean errors ran from 5 to 40%), and in CrN, where it stood in as it does here, both permittivities were about 35% above those of one measured film, but no tested crystal was made of layers or chains."}, "notes": ["The indices and the reflectance, at normal incidence, hold well below the gap and above the vibrations, and the polarisability is by Clausius and Mossotti's relation. A single permittivity is a mean over directions, and the single index and the reflectance follow from the mean electronic permittivity. The principal indices are listed lowest first, and the birefringence is their spread.", "Tensors have x along a and y in the plane of a and b, and a Born tensor is that of the atom at its site's listed position, with a row for each direction of the field. An element's sites are numbered in the structure's order.", "The listed frequencies are harmonic, at Γ and transverse, with each degenerate set given once. Stability away from Γ wasn't calculated.", "The remaining notes are on the crystal's structure and ground state.", "Without a U, the gap in r²SCAN+rVV10 of a compound with moments on an open d shell can be several times too narrow.", "r²SCAN+rVV10 can choose the wrong magnetic order, or give one to a crystal that really has none."], "caution": "Some of these results are doubtful; see the notes after them.", "values": {"static_permittivity": 11.9, "electronic_permittivity": 6.78, "ionic_permittivity": 5.14, "refractive_index": 2.6, "principal_refractive_indices": [2.546, 2.632, 2.632], "birefringence": 0.087, "reflectance_below_the_gap": 0.198, "electronic_polarisability_Å3_per_formula_unit": 27.9, "static_permittivity_tensor": [[13.6, 0, 0], [0, 13.6, 0], [0, 0, 8.57]], "electronic_permittivity_tensor": [[6.93, 0, 0], [0, 6.93, 0], [0, 0, 6.48]], "born_charges_e": [{"site": "Mn", "mean": 2.28, "tensor": [[2.53, 0, 0], [0, 2.53, 0], [0, 0, 1.79]]}, {"site": "Ga", "mean": 2.56, "tensor": [[2.68, 0, 0], [0, 2.68, 0], [0, 0, 2.34]]}, {"site": "S1", "mean": -2.44, "tensor": [[-2.7, 0, 0], [0, -2.7, 0], [0, 0, -1.91]]}, {"site": "S2", "mean": -1.95, "tensor": [[-2.35, 0, 0], [0, -2.35, 0], [0, 0, -1.15]]}, {"site": "S3", "mean": -1.67, "tensor": [[-1.5, 0, 0], [0, -1.5, 0], [0, 0, -2.02]]}], "infrared_active_frequencies_cm-1": [51, 157, 160, 210, 272, 279, 305, 428], "permittivity_that_each_adds": [0.08, 1.1, 0.09, 2.05, 0.42, 1.22, 0.01, 0.18], "other_optical_frequencies_cm-1": [40, 78, 87, 208, 209, 280, 310, 447], "highest_polar_longitudinal_frequency_cm-1": 448}, "measured": ["Measured: highest zone-centre phonon 432 cm⁻¹ (single crystal, Raman)."], "structure": {"cell": {"a": 3.671, "c": 15.217}, "sites": [["Mn", "2d", "1/3", "2/3", 0.0985], ["Ga", "2d", "1/3", "2/3", 0.6698], ["S", "1a", 0, 0, 0], ["S", "2d", "1/3", "2/3", 0.3958], ["S", "2d", "1/3", "2/3", 0.8136]], "relaxed_in": "r²SCAN+rVV10", "starting_structure": "a calculated one from the Materials Project"}, "ground_state": {"method": "r²SCAN+rVV10", "program": "dft", "energy_above_hull_meV_per_atom": 14, "magnetic_order": "antiferromagnetic"}, "notes_on_the_results": {"notes": ["Perturbation theory here doesn't take r²SCAN with spin, so the electronic permittivity is PBEsol+U's, on the same structure. HSE06 gave no electronic permittivity. The response to a field didn't converge with the k-points of our usual mesh, and no finer one was run. So PBEsol stood in for HSE06, with a U of 3.9 eV on Mn. In our tests PBEsol+U's value was 8 to 34% above HSE06's in seven magnets, and 81% in one with a narrow gap, so it doesn't compare well with another crystal's in HSE06.", "Of the 5.14 that the ions add to the mean permittivity, 2.05 comes from the vibration at 210 cm⁻¹ (kinetic energy 62% S and 38% Mn), 1.22 from that at 279 cm⁻¹ (70% S and 30% Ga) and 1.10 from that at 157 cm⁻¹ (96% S). The polar vibrations' mean frequency, weighted by what each adds and taken over inverse squares, is 208 cm⁻¹. That leaves out those under 157 cm⁻¹, which together add only 0.08.", "The lowest optical vibration's kinetic energy is 66% Ga and 31% S, and the highest one's 70% S and 29% Ga.", "With so narrow a gap the electronic permittivity can be far off.", "The structure's symmetry forbids piezoelectricity.", "For comparison, the crystal was relaxed again and calculated wholly in PBEsol, with a U of 3.9 eV on Mn, without dispersion forces. Its volume there is 2.3% larger. That gives a mean electronic permittivity of 6.59 and a static one of 11.6, with the lowest vibration at 36 cm⁻¹. That relaxation, and any run in PBEsol with phonons or Berry phases, count in this record's times, but not in its values.", "The remaining notes are on the crystal's structure and ground state.", "In its magnetic order, a distortion shifts atoms by up to 0.03 Å, which is averaged out in the structure that is given."]}, "run_times": {"this_property": ["r²SCAN+rVV10 finite-difference Γ-point phonons with their ground state (18 atoms, 75 k-points, spin-polarised): 27 min on 16 vCPUs (AMD EPYC).", "r²SCAN+rVV10 single point with Berry-phase polarisation, 19 runs (18 atoms, 600 k-points, spin-polarised): 6.8 to 20 min each on 16 vCPUs (AMD EPYC), summing to 3.6 h.", "HSE06 single point (18 atoms, 36 k-points, spin-polarised): 45 s on 16 vCPUs (AMD EPYC).", "HSE06 DFPT permittivity and Born charges with their ground state (18 atoms, 36 k-points, spin-polarised): 40 min on 32 vCPUs (AMD EPYC).", "PBEsol+U single point (18 atoms, 36 k-points, spin-polarised): 9 s on 4 vCPUs (AMD EPYC).", "PBEsol+U single point, 2 runs (18 atoms, spin-polarised): 10 s (120 k-points) and 12 s (100 k-points) on 16 vCPUs (AMD EPYC).", "PBEsol+U single point with band energies, 4 runs (18 atoms, 100 k-points, spin-polarised): from 13 s (bands at 21 k-points) to 31 s (bands at 147 k-points) on 16 vCPUs (AMD EPYC), summing to 95 s.", "PBEsol+U DFPT permittivity and Born charges with their ground state (18 atoms, 75 k-points, 384-point k-mesh for the field's response in a reduced basis, spin-polarised): 8.8 min on 32 vCPUs (Intel Xeon).", "PBEsol+U relaxation, 2 runs (18 atoms, spin-polarised): 12 s (100 k-points, 2 steps) and 17 s (64 k-points, 7 steps) on 16 vCPUs (AMD EPYC).", "PBEsol+U DFPT Γ-point phonons, permittivity and Born charges with their ground state (18 atoms, 100 k-points, 512-point k-mesh for the field's response in a reduced basis, spin-polarised): 32 min on 32 vCPUs (Intel Xeon).", "Together these used 110 vCPU-hours."]}}